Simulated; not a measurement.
{"material": "monolayer ZrNCl on CoSi₂(111)", "family": "contacts to monolayer semiconductors", "design": {"channel": "ZrNCl", "contact": "CoSi2", "face": null}, "system": "monolayer ZrNCl on CoSi₂(111)", "channel": "ZrNCl", "contact": "CoSi₂", "contact_structure": "fluorite", "contact_face": "(111)", "method": "One unstrained sheet on a slab of the contact, relaxed in r²SCAN+rVV10 by our DFT code, with 0.1 eV of Gaussian smearing, from a structure that the learned potential PET-MAD had chosen and relaxed. The free sheet's HSE06 band edges, with spin–orbit shifts from r²SCAN in VASP, are placed by the electrostatic potential at the sheet's innermost atoms. The values are the cells' weighted mean.", "check_against_measurements": {"summary": "Against published spectra of 18 monolayers on clean conductors (such as those of Bruix et al.), hole barriers were 0.20 eV off (root mean square, and 0.64 at worst), and the change from one channel to another 0.13 eV off, while three monolayer transistors' electron barriers (Xing et al. and Liu et al.) were 0.16 to 0.63 eV under the calculated ones. The change from one contact to another is much less sure: in those spectra it was 0.23 eV off, no better than predicting no change (0.20), and in devices, mostly of thicker flakes that were calculated as one sheet, it was 0.34 eV off against 0.42, a gain that rests on one laboratory's series, with only 5 of 14 large calculated changes measured at half their size or more. One more measured contact gave no result, as its relaxation didn't settle. A later comparison, with one spectrum each of MoSSe, WSSe, PtTe₂, phosphorene, arsenene and PbI₂ (such as that of Sakano et al.), was worse: their hole barriers were 0.38 eV off (0.73 for phosphorene), and a change of channel 0.41 eV, against 0.73 for predicting none. Beyond those, only the dichalcogenides of Mo and W, PtSe₂, InSe and GaSe were compared. The other properties, the metallic compounds and most of the other contacts weren't.", "properties": {"electron barrier": {"bar": "missed, with an error of 0.23 eV in a change of contact in spectra, against 0.20 for predicting no change, though it met the bar in devices and, over all the spectra, for a change of channel", "least_change_taken_as_resolved": "0.45 eV"}, "hole barrier": {"bar": "missed, with an error of 0.23 eV in a change of contact in spectra, against 0.20 for predicting no change, though it met the bar in devices and, over all the spectra, for a change of channel", "least_change_taken_as_resolved": "0.45 eV"}}, "failed": {"a barrier's change between two contacts, against spectra": "an error in a change of 0.23 eV, against a bar of 0.40 and 0.20 for predicting no change, though it beat that against devices"}}, "limits": "This is an ideal, clean and static contact to an undoped sheet, unlike a metal that is evaporated straight onto one. The free sheet's edges are moved rigidly, which leaves out the contact's screening of the gap and the mixing of their states. Barriers read from transistors can be far lower. Only pure Fe, Co and Ni have spin, and no charge density wave is looked for. The sheet can shift one thin slab's work function by up to about 0.3 eV.", "definitions": "The electron barrier is the sheet's conduction edge less the Fermi level, and the hole barrier the Fermi level less its valence edge. The spacing is between the two facing planes of atoms. The work of separation parts the two without letting either relax.", "free_sheet": {"structure": "β", "lattice_A": [3.604, 3.604], "ionisation_energy_eV": 7.379, "electron_affinity_eV": 4.498}, "values": {"electron_barrier_eV": 0.42, "hole_barrier_eV": 2.461, "work_function_of_slab_underside_eV": 5.063, "vacuum_level_change_on_adding_sheet_eV": -0.127, "rigid_work_of_separation_J_per_m2": 0.296, "spacing_between_outer_planes_A": 3.209}, "cells": [{"contact_thickness": "9 planes", "contact_strains": [-0.0397, -0.0397], "area_A2": 11.25, "weight": 0.5, "values": {"electron_barrier_eV": 0.407, "hole_barrier_eV": 2.474, "work_function_of_slab_underside_eV": 5.047, "vacuum_level_change_on_adding_sheet_eV": -0.124, "rigid_work_of_separation_J_per_m2": 0.294, "spacing_between_outer_planes_A": 3.209}, "largest_force_eV_per_A": 0.003, "structure_from_learned_potential": {"cell_A": [[3.604, 0.0, 0.0], [-1.802, 3.121, 0.0], [0.0, 0.0, 31.496]], "symbols": ["Zr", "Zr", "N", "N", "Cl", "Cl", "Si", "Co", "Si", "Si", "Co", "Si", "Si", "Co", "Si"], "positions_A": [[-0.014, 2.085, 22.695], [1.787, 3.122, 20.079], [-0.014, 2.082, 20.518], [1.787, 3.124, 22.237], [-0.018, 4.166, 24.496], [-0.012, 4.163, 18.255], [-0.0, -0.004, 14.774], [-0.0, 2.076, 14.082], [1.802, 1.037, 13.208], [0.0, 2.081, 11.763], [1.802, 1.04, 10.896], [0.0, 0.0, 10.028], [1.802, 1.04, 8.58], [0.0, 0.0, 7.699], [0.0, 2.081, 7.0]]}, "structure_after_dft": {"cell_A": [[3.604, 0.0, 0.0], [-1.802, 3.121, 0.0], [0.0, 0.0, 31.496]], "symbols": ["Zr", "Zr", "N", "N", "Cl", "Cl", "Si", "Co", "Si", "Si", "Co", "Si", "Si", "Co", "Si"], "positions_A": [[-0.014, 2.087, 22.607], [1.788, 3.127, 19.986], [-0.014, 2.087, 20.439], [1.788, 3.127, 22.153], [-0.014, 4.168, 24.411], [-0.014, 4.168, 18.182], [-0.0, -0.0, 14.973], [-0.0, 2.081, 14.207], [1.802, 1.04, 13.304], [0.0, 2.081, 11.885], [1.802, 1.04, 10.975], [0.0, 0.0, 10.066], [1.802, 1.04, 8.647], [0.0, 0.0, 7.744], [0.0, 2.081, 6.977]]}}, {"contact_thickness": "12 planes", "contact_strains": [-0.0397, -0.0397], "area_A2": 11.25, "weight": 0.5, "values": {"electron_barrier_eV": 0.434, "hole_barrier_eV": 2.447, "work_function_of_slab_underside_eV": 5.079, "vacuum_level_change_on_adding_sheet_eV": -0.131, "rigid_work_of_separation_J_per_m2": 0.298, "spacing_between_outer_planes_A": 3.208}, "largest_force_eV_per_A": 0.008, "structure_from_learned_potential": {"cell_A": [[3.604, 0.0, 0.0], [-1.802, 3.121, 0.0], [0.0, 0.0, 34.667]], "symbols": ["Zr", "Zr", "N", "N", "Cl", "Cl", "Si", "Co", "Si", "Si", "Co", "Si", "Si", "Co", "Si", "Si", "Co", "Si"], "positions_A": [[-0.007, 2.079, 25.867], [1.793, 3.12, 23.252], [-0.007, 2.079, 23.691], [1.794, 3.118, 25.409], [-0.009, 4.157, 27.667], [-0.011, 4.161, 21.429], [-0.0, -0.002, 17.945], [0.0, 2.077, 17.254], [1.802, 1.038, 16.378], [0.0, 2.081, 14.933], [1.802, 1.04, 14.071], [0.0, 0.0, 13.206], [1.802, 1.04, 11.758], [0.0, 0.0, 10.891], [0.0, 2.081, 10.027], [0.0, 0.0, 8.58], [0.0, 2.081, 7.698], [1.802, 1.04, 7.0]]}, "structure_after_dft": {"cell_A": [[3.604, 0.0, 0.0], [-1.802, 3.121, 0.0], [0.0, 0.0, 34.667]], "symbols": ["Zr", "Zr", "N", "N", "Cl", "Cl", "Si", "Co", "Si", "Si", "Co", "Si", "Si", "Co", "Si", "Si", "Co", "Si"], "positions_A": [[-0.011, 2.082, 25.788], [1.791, 3.123, 23.166], [-0.011, 2.082, 23.62], [1.791, 3.123, 25.334], [-0.011, 4.163, 27.591], [-0.01, 4.163, 21.362], [-0.001, -0.0, 18.154], [-0.001, 2.08, 17.39], [1.801, 1.04, 16.484], [0.0, 2.081, 15.063], [1.802, 1.04, 14.164], [0.0, 0.0, 13.243], [1.802, 1.04, 11.841], [0.0, 0.0, 10.919], [0.0, 2.081, 10.02], [0.0, 0.0, 8.599], [0.0, 2.081, 7.693], [1.802, 1.04, 6.928]]}}], "run_times": ["starting structure from the learned potential PET-MAD, 2 runs (15 to 18 atoms): 26 to 29 s each on 16 vCPUs (AMD EPYC).", "r²SCAN+rVV10 relaxation in our DFT code, 2 runs (15 to 18 atoms): 77 to 237 s each on 16 vCPUs (AMD EPYC, Intel Xeon).", "r²SCAN+rVV10 single point in our DFT code, 2 runs (15 to 18 atoms): 40 to 70 s each on 16 vCPUs (Intel Xeon).", "r²SCAN+rVV10 single points on the whole and its two parts in our DFT code, 2 runs (15 to 18 atoms): 19 to 23 s each on 16 vCPUs (AMD EPYC)."]}